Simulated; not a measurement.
{"formula": "K3Zr(SO4)F5·H2O", "space_group": "P2_1/c", "property": "a calculation that gave no result", "of": {"calculation": "Bader's analysis"}, "method": {"name": "Bader's analysis, for the crystal as relaxed in r²SCAN", "program": "dft"}, "notes": ["The remaining notes are on the crystal's structure and ground state.", "The gap in r²SCAN is typically 20 to 30% too narrow, by our tests."], "structure": {"cell": {"a": 6.693, "b": 16.688, "c": 10.967, "beta": 127.46}, "sites": [["K", "4e", 0.065, 0.1182, 0.4693], ["K", "4e", 0.2932, 0.1626, 0.1848], ["K", "4e", 0.4158, 0.6167, 0.5451], ["Zr", "4e", 0.2249, 0.6938, 0.8011], ["H", "4e", 0.4035, 0.5515, 0.065], ["H", "4e", 0.5187, 0.0091, 0.6965], ["S", "4e", 0.0254, 0.039, 0.8291], ["O", "4e", 0.0398, 0.0923, 0.7237], ["O", "4e", 0.0453, 0.0428, 0.2285], ["O", "4e", 0.1842, 0.5793, 0.677], ["O", "4e", 0.2599, 0.0421, 0.9853], ["O", "4e", 0.366, 0.5212, 0.1245], ["F", "4e", 0.0993, 0.2221, 0.9034], ["F", "4e", 0.1145, 0.7398, 0.9227], ["F", "4e", 0.302, 0.6884, 0.3028], ["F", "4e", 0.4868, 0.6379, 0.0038], ["F", "4e", 0.4888, 0.192, 0.7172]], "relaxed_in": "r²SCAN", "starting_structure": "a measured one from the Crystallography Open Database"}, "ground_state": {"method": "r²SCAN", "program": "dft", "energy_above_hull_meV_per_atom": 2, "magnetic_order": "none"}, "notes_on_the_results": {"notes": ["The DFT code has no result, since this run didn't finish."]}, "run_times": {"this_calculation": ["r²SCAN single point with Bader charges, stopped by an error, 3 runs (68 atoms, 48 k-points): 5.5 to 12 min each on 16 vCPUs (AMD EPYC), summing to 23 min."]}}